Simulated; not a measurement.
{"title": "B(C₂H₅)₃(g) → B(C₂H₅)₂* + C₂H₅*, at an adatom and the nearest rest atom (bare In and bare In) on InN(0001)-2×2 with In adatoms", "sort": "dissociative adsorption", "process": "epitaxy on InN from the vapour, or its doping, pretreatment or contamination", "equation": "B(C₂H₅)₃(g) → B(C₂H₅)₂* + C₂H₅*", "surface": "InN(0001)-2×2 with In adatoms: the face that ends in In, with one adatom over a second-layer atom (the T4 site) and one rest atom in each 2×2 unit. It is clean. The site is an adatom and the nearest rest atom (In and In), which are bare. In the equation, * marks a group on the surface.", "molecules": ["triethylborane"], "series": [{"series": "dissociative adsorption, as the reaction changes (crystal: InN; face: (0001)-2×2 with metal adatoms; cover of the other sites: none; at an adatom and the nearest rest atom (bare In and bare In))", "what_changes": "the reaction", "here": "B(C₂H₅)₃(g) → B(C₂H₅)₂* + C₂H₅*"}, {"series": "dissociative adsorption, as the crystal changes (reaction: B(C₂H₅)₃(g) → B(C₂H₅)₂* + C₂H₅*; face: (0001)-2×2 with metal adatoms; cover of the other sites: none; site: an adatom and the nearest rest atom)", "what_changes": "the crystal", "here": "InN, at an adatom and the nearest rest atom (bare In and bare In)"}, {"series": "dissociative adsorption, as the face changes (reaction: B(C₂H₅)₃(g) → B(C₂H₅)₂* + C₂H₅*; crystal: InN; cover of the other sites: none)", "what_changes": "the face", "here": "(0001)-2×2 with metal adatoms, at an adatom and the nearest rest atom (bare In and bare In)"}], "method": {"slab": "The slab has 8 atomic layers, and was built at the bulk's r²SCAN+rVV10 lattice constants. Its lowest two layers are held, as is the underside's ending of H on three dangling bonds in four and BF₃ on the fourth. The top's reconstruction and cover were chosen, and weren't tested against others. For this record DFT relaxed all but the 45 held atoms of the slab's 120 (In₅₁B₃N₄₈H₉F₉), in a periodic cell of 12.25 by 12.25 Å at 120° (1.30 nm²) that is 30 Å high.", "dft": "Plane-wave PAW DFT in our DFT code, with a cutoff of 570 eV (around which the plane waves fade out), a 2×2 mesh of k-points shifted from Γ by 0.5 and 0.5 of a step, Gaussian smearing of 0.02 eV and a dipole correction. Each gas is one molecule in a box, at the same cutoff. Structures were converged on r²SCAN+rVV10's own forces, to 0.03 eV/Å unless a doubt says otherwise, by our optimiser, in which a learned potential only chooses the next point. Each energy is then a single point with a search for lower electronic states, magnetic ones included. The values in HSE06-D3(BJ), rev-vdW-DF2 and RPBE are such single points on r²SCAN+rVV10's structures, and not those methods' own minima or saddles. RPBE has no dispersion term, so can put a state that dispersion binds, as it does a large adsorbed molecule, far too high.", "search": "Paths were searched with the potential PET-MAD (PET-MAD-S 1.6, learned from r²SCAN without spin), with D3(BJ) added. From 2 choices of reacting atoms it relaxed 112 poses with the bonds half made, tried to climb from 16 of them to saddles, and drove the bonds from 10 other starts, and found 22 paths, repeats included. The choices were of these sorts: B(C₂H₅)₂ goes to the In adatom and C₂H₅ to the In rest atom; B(C₂H₅)₂ goes to the In rest atom and C₂H₅ to the In adatom. 5 of the lowest paths were then tried in DFT. The record gives one that runs downhill from the gas if there is one, and otherwise the lowest, preferring those without side reactions. Each saddle has a negative curvature in DFT, and was followed down on both sides. A lower path, or another reaction altogether, may exist. Any barrier between the gas and the path's start wasn't searched for in DFT.", "zero_point_terms": "They are harmonic, from the vibrations of 15 atoms at and around the reacting bonds, with all the others held. Each is for r²SCAN+rVV10's own states, and needn't suit a method whose value is between others. None is given for a value whose free molecule isn't wholly among those atoms.", "warnings": "The optimiser's points go through the program's interface for dynamics, which can warn of a trajectory's energy whenever the search jumps to an unrelated structure. A real change of electronic state at a given structure shows against its single point, and is then listed as a doubt."}, "known_errors": ["This sort of step missed our check against measurements. Against 3 measured activation energies of hydrides' and HCl's sticking on Si(001) and Ge(001), with zero-point terms added and the lowest of our mechanisms for each, r²SCAN+rVV10 was off by 0.33 eV on average (98% of their mean size), and too low in each. On the same structures the error was 0.26 eV (77%) in HSE06-D3(BJ), 0.21 eV (62%) in rev-vdW-DF2, 0.19 eV (57%) in RPBE. An apparent activation energy of sticking is only a rough measure of the saddle's energy from the gas.", "In 94 random steps of this kind, a second search with two to four times the tries found a path more than 0.1 eV lower, or one with no barrier, in 6, where barriers averaged 1.0 eV. Six slower ones hadn't ended, and neither search can find a mechanism that wasn't among its routes.", "On our structures, mostly of non-metals, VASP's single points repeated 133 of r²SCAN+rVV10's barriers to 0.008 eV on average (1% of their mean size), and 159 reaction energies to 0.012 eV (1%). A finer k-mesh moved such values by under 0.01 eV on average (under 1%), and by 0.17 eV at most.", "Energies are electronic ones, extrapolated to no smearing, with no zero-point, thermal or entropy terms and no spin–orbit coupling. They hold for this slab and coverage, and the slab's size wasn't varied for this case."], "doubts": ["Some of these results are doubtful; see the notes after them."], "reacting_bonds": {"site_and_mechanism": "B(C₂H₅)₂ goes to the In adatom and C₂H₅ to the In rest atom", "bonds_to_form": ["B121–In119", "C122–In3"], "bonds_to_break": ["B121–C122"]}, "outcome": "One saddle was found on the path.", "values": [{"quantity": "barrier", "definition": "The energy of the saddle less that of the path's start.", "eV": {"r²SCAN+rVV10": 1.11, "HSE06-D3(BJ)": 1.08, "rev-vdW-DF2": 1.15, "RPBE": 1.38}, "agreement": "The slab's 3 methods with dispersion span 0.07 eV, or 6% of r²SCAN+rVV10's value.", "zero_point_term_to_add_eV": {"r²SCAN+rVV10": -0.08}}, {"quantity": "saddle's energy from the gas", "definition": "The energy of the saddle less that of the reactants apart. It's negative where the saddle lies below the gas's level.", "eV": {"r²SCAN+rVV10": 0.35, "HSE06-D3(BJ)": 0.18, "rev-vdW-DF2": 0.59, "RPBE": 1.86}, "agreement": "The slab's 3 methods with dispersion agree on the sign, and span 0.41 eV, or 117% of r²SCAN+rVV10's value. RPBE, without dispersion, has the same sign as r²SCAN+rVV10."}, {"quantity": "reverse barrier", "definition": "The energy of the saddle less that of the path's end.", "eV": {"r²SCAN+rVV10": 0.3, "HSE06-D3(BJ)": 0.35, "rev-vdW-DF2": 0.29, "RPBE": 0.59}, "agreement": "The slab's 3 methods with dispersion span 0.06 eV, or 20% of r²SCAN+rVV10's value.", "zero_point_term_to_add_eV": {"r²SCAN+rVV10": -0.05}}, {"quantity": "largest rise", "definition": "Each method's own largest rise from one state to a later one, between the reactants and the products, among the states that it calculated. In r²SCAN+rVV10 it's from the path's start to the saddle.", "eV": {"r²SCAN+rVV10": 1.11, "HSE06-D3(BJ)": 1.08, "rev-vdW-DF2": 1.15, "RPBE": 1.86}, "agreement": "The slab's 3 methods with dispersion span 0.07 eV, or 6% of r²SCAN+rVV10's value.", "zero_point_term_to_add_eV": {"r²SCAN+rVV10": -0.08}}, {"quantity": "adsorption energy", "definition": "The energy of the path's start less that of the reactants apart. It's negative where the gas binds, before it reacts. Only places near the reacting sites were searched.", "eV": {"r²SCAN+rVV10": -0.76, "HSE06-D3(BJ)": -0.9, "rev-vdW-DF2": -0.56, "RPBE": 0.47}, "agreement": "The slab's 3 methods with dispersion agree on the sign, and span 0.34 eV, or 45% of r²SCAN+rVV10's value. RPBE, without dispersion, has the opposite sign to r²SCAN+rVV10."}, {"quantity": "reaction energy", "definition": "The energy of the path's end less that of the reactants apart. It's negative where the step releases energy. The product is the minimum in which this path ends, and may not be the lowest.", "eV": {"r²SCAN+rVV10": 0.06, "HSE06-D3(BJ)": -0.17, "rev-vdW-DF2": 0.29, "RPBE": 1.26}, "agreement": "The slab's 3 methods with dispersion disagree on the sign, and span 0.46 eV. RPBE, without dispersion, has the same sign as r²SCAN+rVV10."}, {"quantity": "reaction energy to the lowest product found", "definition": "The same equation's energy, to the lowest product of a separate search over sites and conformers, which a learned potential proposed and DFT relaxed. No path to that product was calculated. This case's series take this value. Its route or site, before it relaxed: B(C₂H₅)₂ goes to the In rest atom and C₂H₅ to the In adatom. In it In3 is bonded to N15, N17, N13 and B121; In119 is bonded to C122, In6 and In4; B121 is bonded to C136, C129 and In3; C122 is bonded to H127, H128, C123 and In119.", "eV": {"r²SCAN+rVV10": -0.06, "HSE06-D3(BJ)": -0.31, "rev-vdW-DF2": 0.14, "RPBE": 0.97}, "agreement": "The slab's 3 methods with dispersion disagree on the sign, and span 0.45 eV. RPBE, without dispersion, has the opposite sign to r²SCAN+rVV10."}], "rate_constants": {"about": "log₁₀ of rates in s⁻¹ over one saddle at one site, by harmonic transition-state theory. Each takes its method's energies, and r²SCAN+rVV10's quantum vibrations of the atoms that the zero-point terms cover, with those under 50 cm⁻¹ raised to that. The spread is that of the methods with dispersion. It isn't the whole error, since tunnelling, other paths, anharmonic motion and the other atoms' entropy are left out. None is given where a barrier is too low for the theory, or from a molecule that the method binds by under 3kT. They haven't been checked against measurements, and aren't rates of growth or etching.", "tables": [{"of": "From the path's start over the saddle. The molecule can desorb instead, so this doesn't rank gases by how readily they react.", "rates": [{"celsius": 400, "log10_per_second": {"r²SCAN+rVV10": 4.9, "HSE06-D3(BJ)": 5.2, "rev-vdW-DF2": 4.7, "RPBE": null}, "spread_in_decades": 0.5}, {"celsius": 550, "log10_per_second": {"r²SCAN+rVV10": 6.4, "HSE06-D3(BJ)": 6.6, "rev-vdW-DF2": 6.2, "RPBE": null}, "spread_in_decades": 0.4}, {"celsius": 700, "log10_per_second": {"r²SCAN+rVV10": 7.4, "HSE06-D3(BJ)": 7.6, "rev-vdW-DF2": 7.2, "RPBE": null}, "spread_in_decades": 0.4}]}, {"of": "Backwards from the path's end over the saddle.", "rates": [{"celsius": 400, "log10_per_second": {"r²SCAN+rVV10": 11.1, "HSE06-D3(BJ)": 10.7, "rev-vdW-DF2": 11.1, "RPBE": 8.9}, "spread_in_decades": 0.4}, {"celsius": 550, "log10_per_second": {"r²SCAN+rVV10": 11.5, "HSE06-D3(BJ)": 11.1, "rev-vdW-DF2": 11.5, "RPBE": 9.7}, "spread_in_decades": 0.4}, {"celsius": 700, "log10_per_second": {"r²SCAN+rVV10": 11.8, "HSE06-D3(BJ)": 11.5, "rev-vdW-DF2": 11.8, "RPBE": 10.2}, "spread_in_decades": 0.3}]}]}, "notes": ["In HSE06-D3(BJ) the total moment of the path's start doesn't fit the number of electrons, since levels are partly filled over the k-points. A state with a gap may lie lower in that method.", "In rev-vdW-DF2 the atoms' moments differ much from r²SCAN+rVV10's in the surface before the step.", "In RPBE the atoms' moments differ much from r²SCAN+rVV10's in the surface before the step."], "states": {"about": "All of these are r²SCAN+rVV10's, unless a key names another method. An atom's number is its place in the cell, and a bonded neighbour is any atom within about 1.3 times the sum of the covalent radii, which at a saddle can be a mere contact. Energies count from the surface before the step, with any arriving gas far away. An imaginary wavenumber is from DFT's curvature along a direction that the optimiser's model gave, so its size is a lower limit. Stiff vibrations are the harmonic ones above 1300 cm⁻¹, of the atoms around the reacting bonds alone. Atoms' moments are Hirshfeld's. A slab's gap and edges are those of the whole thin slab at its k-points, surface states and underside included, so they aren't the material's own. Those points omit Γ, so they can overstate even the slab's gap, and serve only to compare states. Where a molecule has no bound empty level, its LUMO is a state of its box. The dipole is the whole cell's, and is positive where its positive end is on top.", "in_order": [{"state": "the surface before the step", "is": "a minimum", "bonded_neighbours_Å": {"In3": "N17 2.11, N15 2.11, N13 2.11", "In119": "In1 2.82, In4 2.84, In6 2.84"}, "bader_charges_e": {"In3": 1.45, "In119": 0.04}, "gap_eV": {"r²SCAN+rVV10": 0.1, "HSE06-D3(BJ)": 0.28}, "band_edges_from_the_vacuum_eV": {"r²SCAN+rVV10": {"highest_filled": -4.46, "lowest_empty": -4.36}, "HSE06-D3(BJ)": {"highest_filled": -4.49, "lowest_empty": -4.21}}, "dipole_e_Å": 1.6}, {"state": "the arriving gas", "is": "a molecule of BC₆H₁₅", "lengths_Å": {"B121–C122": 1.57}, "stiff_vibrations_per_cm": [1471, 3007, 3046], "bonded_neighbours_Å": {"B121": "C136 1.57, C129 1.57, C122 1.57", "C122": "H127 1.09, H128 1.10, C123 1.54, B121 1.57"}, "bader_charges_e": {"B121": 2.05, "C122": -0.62}, "homo_lumo_gap_eV": {"r²SCAN+rVV10": 5.88, "HSE06-D3(BJ)": 6.75}}, {"state": "the path's start", "is": "a minimum", "energy_eV": -0.76, "lengths_Å": {"B121–In119": 3.3, "C122–In3": 3.07, "B121–C122": 1.59}, "stiff_vibrations_per_cm": [1466, 2881, 2936], "bonded_neighbours_Å": {"In3": "N13 2.11, N15 2.11, N17 2.13", "In119": "In4 2.81, In1 2.83, In6 2.83", "B121": "C129 1.58, C136 1.58, C122 1.59", "C122": "H128 1.10, H127 1.10, C123 1.54, B121 1.59"}, "bader_charges_e": {"In3": 1.49, "In119": 0.06, "B121": 2.02, "C122": -0.63, "sum over the atoms from the gas": -0.18}, "moments_muB": {"cell": 1.0, "In120": 0.28, "In9": 0.21, "In7": 0.19}, "gap_eV": {"r²SCAN+rVV10": 0.0, "HSE06-D3(BJ)": 0.0}, "dipole_e_Å": 1.87}, {"state": "the saddle", "is": "a saddle", "energy_eV": 0.35, "lengths_Å": {"B121–In119": 2.48, "C122–In3": 2.33, "B121–C122": 2.02}, "angles_deg": {"C122–B121–In119": 111, "B121–C122–In3": 129}, "imaginary_wavenumber_per_cm": 403, "stiff_vibrations_per_cm": [1355, 2714, 3112], "bonded_neighbours_Å": {"In3": "N15 2.17, N13 2.18, N17 2.20, C122 2.33", "In119": "B121 2.48, In4 2.77, In1 2.80, In6 3.04", "B121": "C129 1.59, C136 1.60, C122 2.02, In119 2.48", "C122": "H127 1.09, H128 1.12, C123 1.51, B121 2.02, In3 2.33"}, "bader_charges_e": {"In3": 1.47, "In119": 0.1, "B121": 1.46, "C122": -0.51, "sum over the atoms from the gas": -0.41}, "gap_eV": {"r²SCAN+rVV10": 0.12, "HSE06-D3(BJ)": 0.3}, "dipole_e_Å": 1.78}, {"state": "the path's end", "is": "a minimum", "energy_eV": 0.06, "lengths_Å": {"B121–In119": 2.3, "C122–In3": 2.21, "B121–C122": 3.16}, "stiff_vibrations_per_cm": [1420, 2924, 3029], "bonded_neighbours_Å": {"In3": "N15 2.19, N13 2.20, N17 2.24, C122 2.21", "In119": "B121 2.30, In4 2.79, In1 2.80", "B121": "C136 1.56, C129 1.58, In119 2.30", "C122": "H127 1.09, H128 1.10, C123 1.52, In3 2.21"}, "bader_charges_e": {"In3": 1.43, "In119": 0.2, "B121": 1.3, "C122": -0.32, "sum over the atoms from the gas": -0.53}, "gap_eV": {"r²SCAN+rVV10": 0.14, "HSE06-D3(BJ)": 0.34}, "dipole_e_Å": 1.82, "other_bonds_since_the_reactants": "In6–In119 parted"}]}, "structures": {"about": "Positions in Å of the reacting groups and the atoms that hold them, with the vacuum along +z. The slab is periodic in its plane, so two bonded atoms may be printed a cell apart. The minima and saddles are r²SCAN+rVV10's.", "the path's start": "In1 4.09 0.01 17.45; In3 1.02 1.75 17.03; In4 7.14 1.77 17.42; In6 4.09 3.51 17.43; N13 2.06 -0.03 16.61; N15 -1.06 1.76 16.61; N17 2.05 3.57 16.62; In119 5.15 1.77 19.40; B121 2.41 2.72 20.97; C122 1.24 2.13 20.07; C123 0.01 1.76 20.92; H124 -0.83 1.45 20.29; H125 0.25 0.93 21.59; H126 -0.32 2.60 21.52; H127 0.94 2.88 19.32; H128 1.59 1.21 19.56; C129 2.63 4.28 21.08; C130 1.73 4.84 22.21; H131 1.88 5.92 22.33; H132 0.67 4.68 22.00; H133 1.94 4.36 23.17; H134 3.67 4.54 21.31; H135 2.37 4.80 20.15; C136 3.07 1.74 22.02; C137 4.34 2.19 22.75; H138 4.66 1.47 23.49; H139 5.18 2.34 22.05; H140 4.19 3.15 23.25; H141 2.27 1.62 22.77; H142 3.19 0.73 21.62", "the saddle": "In1 4.09 -0.06 17.46; In3 1.03 1.76 17.37; In4 7.15 1.77 17.43; In6 4.09 3.50 17.11; N13 2.07 0.00 16.62; N15 -1.01 1.76 16.64; N17 2.02 3.56 16.60; In119 5.14 1.73 19.35; B121 3.20 2.77 20.48; C122 1.47 2.20 19.61; C123 0.62 1.45 20.61; H124 -0.42 1.39 20.27; H125 0.97 0.43 20.75; H126 0.60 1.94 21.59; H127 1.25 3.26 19.47; H128 2.49 1.83 19.34; C129 3.17 4.35 20.58; C130 2.21 4.88 21.65; H131 2.17 5.97 21.65; H132 1.19 4.52 21.47; H133 2.50 4.55 22.65; H134 4.19 4.71 20.81; H135 2.93 4.83 19.62; C136 3.39 1.88 21.79; C137 4.69 2.18 22.55; H138 4.73 1.65 23.50; H139 5.58 1.88 21.99; H140 4.80 3.25 22.75; H141 2.55 2.11 22.46; H142 3.32 0.80 21.60", "the path's end": "In1 4.09 -0.03 17.47; In3 1.01 1.74 17.48; In4 7.16 1.75 17.48; In6 4.06 3.52 16.87; N13 2.07 0.00 16.63; N15 -1.00 1.75 16.63; N17 1.98 3.54 16.59; In119 5.33 1.37 19.55; B121 4.17 2.80 20.92; C122 1.37 2.08 19.64; C123 0.57 1.35 20.70; H124 -0.50 1.50 20.57; H125 0.76 0.28 20.68; H126 0.83 1.70 21.71; H127 1.26 3.16 19.73; H128 2.45 1.85 19.75; C129 3.93 4.29 20.44; C130 3.04 5.17 21.32; H131 2.94 6.17 20.90; H132 2.04 4.75 21.42; H133 3.46 5.27 22.33; H134 4.92 4.75 20.32; H135 3.52 4.29 19.42; C136 3.84 2.32 22.37; C137 5.10 2.61 23.23; H138 4.93 2.33 24.27; H139 5.96 2.05 22.87; H140 5.36 3.67 23.20; H141 2.99 2.86 22.80; H142 3.61 1.25 22.43"}, "notes_on_the_results": {"doubts": ["In the path's start the surface's own atoms have moments of 1.0 μB in all, which the surface before the step lacks. The values include that change.", "A lower electronic state turned up at the path's start, and was relaxed there. The path itself was followed in a higher one.", "In the path's start the total moment doesn't fit the number of electrons, since levels are partly filled. That is no true spin state of one reacting site.", "In the lowest product the surface's own In1–In119 parted too. The equation doesn't show that, and its energy includes it."]}, "run_times": ["relaxations with the learned potential PET-MAD and D3(BJ) (120 atoms): 31 s on 8 vCPUs (AMD EPYC).", "search for the step's paths with the learned potential PET-MAD and D3(BJ) (142 atoms): 3,452 s on 16 vCPUs (AMD EPYC).", "r²SCAN+rVV10 relaxation in our DFT code, with the learned potential PET-MAD choosing the steps, 9 runs (120 to 142 atoms): 112 to 1,511 s each on 16 vCPUs (AMD EPYC, Intel Xeon).", "r²SCAN+rVV10 single point in our DFT code, with a search for lower electronic states, 12 runs (120 to 142 atoms): 346 to 1,886 s each on 16 vCPUs (AMD EPYC, Intel Xeon, Intel Xeon 6975P-C).", "r²SCAN+rVV10 relaxation of a molecule in our DFT code, with the learned potential PET-MAD choosing the steps (22 atoms): 59 s on 8 vCPUs (AMD EPYC).", "r²SCAN+rVV10 single point of a molecule in our DFT code, with a search for lower electronic states (22 atoms): 31 s on 8 vCPUs (AMD EPYC).", "r²SCAN+rVV10 search for saddles and their ends in our DFT code, with the learned potential PET-MAD choosing the steps (142 atoms): 3,458 s on 16 vCPUs (AMD EPYC).", "search for the lowest product with the learned potential PET-MAD and D3(BJ) (142 atoms): 515 s on 16 vCPUs (AMD EPYC).", "rev-vdW-DF2 single point in our DFT code, with a search for lower electronic states, 2 runs (120 to 142 atoms): 359 to 550 s each on 16 vCPUs (AMD EPYC, AMD EPYC 9755).", "RPBE single point in our DFT code, with a search for lower electronic states, 2 runs (120 to 142 atoms): 437 to 846 s each on 16 vCPUs (AMD EPYC 9755, Intel Xeon).", "HSE06-D3(BJ) single point in our DFT code, with a search for lower electronic states, 2 runs (120 to 142 atoms): 36 s each on one H100.", "rev-vdW-DF2 single point of a molecule in our DFT code, with a search for lower electronic states (22 atoms): 24 s on 8 vCPUs (AMD EPYC).", "RPBE single point of a molecule in our DFT code, with a search for lower electronic states (22 atoms): 14 s on 8 vCPUs (AMD EPYC).", "HSE06-D3(BJ) single point of a molecule in our DFT code, with a search for lower electronic states (22 atoms): 42 s on 8 vCPUs (AMD EPYC).", "rev-vdW-DF2 single points on 3 structures in our DFT code, with a search for lower electronic states (142 atoms): 2,420 s on 16 vCPUs (Intel Xeon 6975P-C).", "RPBE single points on 3 structures in our DFT code, with a search for lower electronic states (142 atoms): 1,825 s on 16 vCPUs (Intel Xeon 6975P-C).", "HSE06-D3(BJ) single points on 3 structures in our DFT code, with a search for lower electronic states (142 atoms): 115 s on one H100.", "r²SCAN+rVV10 force constants by finite differences in our DFT code, 4 runs (120 to 142 atoms): 1,024 to 14,626 s each on 16 vCPUs (AMD EPYC, AMD EPYC 9755, Intel Xeon, Intel Xeon 6975P-C).", "r²SCAN+rVV10 force constants by finite differences in our DFT code (22 atoms): 504 s on 8 vCPUs (Intel Xeon)."]}